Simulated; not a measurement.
{"formula": "NiPdAu", "space_group": "P4/nmm", "property": "magnetocrystalline anisotropy and orbital moments", "method": {"name": "r²SCAN with spin–orbit coupling, in the projected form, by second variation, summed by tetrahedra", "program": "dft", "known_error": "On 20 ferromagnetic metals in our tests, given their measured structures and orders, it had the measured easy direction for 16 and the anisotropy constant within a factor of two for 10, but another order can reverse its sign. r²SCAN has no unique form for spins that can tilt. On 60 random magnets with small cells, in the DFT code but with smearing, older PAW data and coarser k-meshes, the spin–orbit part in its multicollinear form, which we trust less, differed from the projected form's by a median of 21%, and had the other sign for 6. In the projected form, second variation came within 10% of self-consistent runs for 56 of the 58 of those that had both."}, "notes": ["With so heavy an element, second variation can be a third off a self-consistent result.", "The anisotropy is for 0 K, and includes the dipolar energy. We haven't tested the orbital moments against measurements.", "The remaining notes are on the crystal's structure and ground state.", "r²SCAN can give a metal moments that are too large, or that the real one lacks, and can choose the wrong order."], "caution": "The crystal's structure or ground state is in some doubt; see the notes after the results.", "values": {"anisotropy_constant_MJ_per_m3": -0.67, "anisotropy_energy_meV_per_magnetic_atom": -0.18, "easy_plane_at_right_angles_to": "c", "direction_is_clear_of_the_k_point_error": true, "field_that_turns_it_out_of_the_plane_T": 6.4, "spin_magnetisation_T": 0.27, "orbital_moments_μB": {"spins along c": {"Ni": 0.056, "Pd": 0.018}, "spins along a": {"Ni": 0.061, "Pd": 0.015}}}, "structure": {"origin_choice": 2, "cell": {"a": 2.8, "c": 11.014}, "sites": [["Ni", "2c", 0.25, 0.25, 0.061], ["Pd", "2c", 0.25, 0.25, 0.7877], ["Au", "2c", 0.25, 0.25, 0.4001]], "relaxed_in": "r²SCAN", "starting_structure": "a calculated one from the Alexandria database"}, "ground_state": {"method": "r²SCAN", "program": "dft", "energy_above_hull_meV_per_atom": 61, "magnetic_order": "ferromagnetic", "kind_of_order_is_decided_in_this_method": false}, "notes_on_the_results": {"notes": ["Spin–orbit coupling is added to the collinear state by second variation. In r²SCAN the spin moments within atomic spheres are Ni 0.90, Pd 0.16 μB.", "The spins lie in the plane at right angles to c. Along c they cost 0.181 meV per magnetic atom more, so K = −0.67 MJ/m³, to within about 0.03 from the k-points and how they are summed.", "In meV per magnetic atom, the energy along a less that along c is made of −0.168 from spin–orbit coupling in second variation with smearing, −0.003 from removing the smearing and −0.011 from the dipolar fields between the atoms (without a sample's shape). Half the change in each element's spin–orbit energy is Ni −0.137, Pd −0.023, Au −0.029. That splits what two elements cause together equally between them, and would add up to the first part if second order were exact.", "Orbital moments are means over a site's atoms, projected on orthogonalised (Löwdin) atomic orbitals, in second variation, and positive where parallel to the atom's spin.", "As a magnet it has no easy axis, and so no magnetic hardness.", "The dipolar part is summed over the spin density of the run without spin–orbit coupling. It leaves out each atom's field on itself, taking an atom to be all the points that lie nearest to it.", "In its projected form, r²SCAN sees the spin density only along the direction that is being tested, so a tilt of the spins away from that direction has no exchange field.", "The finest k-mesh has 18,252 points. The directions' energies are summed on it by tetrahedra, which have no smearing but converge more slowly with the k-mesh. The density, the spin and orbital moments and the elements' shares have a Gaussian smearing of 0.1 eV. The PAW data and the cutoff, of 528 eV, are the defaults of the DFT code.", "The remaining notes are on the crystal's structure and ground state.", "The magnetic order is undecided, since the lowest states are too close to rank with confidence."]}, "run_times": {"this_property": ["r²SCAN single point (6 atoms, 676 k-points, spin-polarised): 22 s on 4 vCPUs (Intel Xeon).", "NumPy and SciPy, dipolar sum over the spin density: 4 s on 4 vCPUs (Intel Xeon).", "r²SCAN single point with force-theorem magnetic anisotropy, continued from the converged state, 2 runs (6 atoms, 676 k-points, spin-polarised): 3.3 min (5,408-point k-mesh for the non-self-consistent bands) and 7.3 min (18,252-point k-mesh for the non-self-consistent bands) on 4 vCPUs (Intel Xeon).", "Together these used 44 vCPU-minutes."]}}